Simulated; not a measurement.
{"material": "amorphous SiO₂/largely crystalline HfO₂ with an oxide layer of 50% B and 50% Lu", "family": "dipole layers between amorphous silica and largely crystalline hafnia", "design": {"dopant": "B", "codopant": "Lu", "share": 50}, "added_cations_1e14_per_cm2": {"B": 3.63, "Lu": 3.63}, "method": "Learned potentials made this structure. NEP89 quenched the two films, and PET-MAD relaxed them, and then, with every mass set to 25 u, melted the middle of the stack at 5000 K, held it at 3200 K for 4.5 ps, cooled it to 1400 K in 9 ps and then to 100 K, and relaxed it. r²SCAN at 500 eV (PAW, Γ point, dipole correction) then relaxed it for up to 12 steps, towards 0.12 eV/Å. Atoms tagged 0 stayed where the potentials put them, and those tagged 2 moved as one body. The undoped stacks' and crystalline oxides' values were calculated beforehand in the DFT code, with the same PAW files. A threshold shift is the vacuum step of a blank, which is the same stack with a layer of HfO₂, less this stack's.", "check_against_measurements": "This method missed its check: for six elements, differences between mean shifts were 0.32 V off, where 0.25 was allowed and predicting no change gives 0.44. That supports a large change's direction, and not its size. The other quantities are unchecked. No measured shift was compared for B. No measured shift was compared for Lu.", "limits": "There is no silicon channel, gate metal or fixed charge, and the layer was put at the interface by hand. The potentials have no explicit long-range electrostatics. PET-MAD's energies favour large dipoles more than r²SCAN's do, so it probably exaggerates differences between layers. The slab's free faces can set its gap. The melt's height is fixed by an assumed volume for each oxide, which the added thickness mostly repeats.", "note": "This is one small glass. Its step scatters from glass to glass by 0.6 to 1.2 V, depending on the layer, so only the mean of many is a prediction. A state's shares are as the DFT code divides it among the atoms, and another division would give other shares.", "zero_of_the_shifts": "The blank only adds HfO₂ to HfO₂, which should shift nothing, yet its vacuum step lies 0.26 ± 0.05 V from that of the stack with no layer, for an unknown cause. So the zero of these shifts is unsure by about that much, and those from the blank were mostly more negative than the measured ones. This layer's mean shift is negative from the blank and positive from the stack with no layer, so the calculation doesn't show which way it moves a threshold.", "threshold_shift_of_all_cells_V": {"mean": -0.141, "standard_error": 0.079, "cells": 125, "mean_from_the_stack_with_no_layer": 0.133}, "r2SCAN": {"vacuum_step_hafnia_less_silica_eV": -1.068, "slab_gap_eV": 4.201, "highest_filled_state_shares": {"O": 0.92, "Si": 0.0, "Hf": 0.04, "Lu": 0.04, "B": 0.0}, "lowest_empty_state_shares": {"O": 0.4, "Si": 0.0, "Hf": 0.6, "Lu": 0.0, "B": 0.0}, "threshold_shift_V": 0.294, "largest_force_left_eV_per_angstrom": 0.093, "dopants": {"B": {"effective_coordination_number": 2.47, "oxygen_bond_angstrom": 1.317, "share_of_its_oxygens_on_Si": 0.1, "share_of_its_oxygens_on_Hf": 0.6}, "Lu": {"effective_coordination_number": 5.0, "oxygen_bond_angstrom": 2.185, "share_of_its_oxygens_on_Si": 0.21, "share_of_its_oxygens_on_Hf": 0.63}}, "Si_O_Si_bridges": 46, "oxygens_on_one_Si": 4, "O_O_bonds": 0}, "structure_from_the_learned_potentials": {"cell_angstrom": [10.5, 10.5, 29.0], "elements": "O O O O O O Si O O O O Si O Si O O O O O O Si Si O O O Si O O Si Si O O Si O O O Si Si O O O Si O Si O Si O O O O O Si Si Si O O Si Si O Si O Si O Si O O O Si O O O Si O O O Hf O O O Hf Hf Hf O O O Hf Hf O O O O O O O O O O O Hf O O Hf O Hf O Hf O O Hf Hf O O Hf O O Hf Hf Hf O O O O O Hf Hf Hf O O O O O O Hf O O O Hf Hf O O Hf Hf O O O O Lu O O Lu O O O O B O B O O O Lu Lu B B", "tags": "10001101011011010100010001101011110100110100101110011000110110110010001012112222121121221212222111111221211221212112211222212111121221121112221211111111111111111111", "positions_angstrom": [[9.297, 1.446, 11.86], [0.661, 9.747, 8.202], [6.392, 0.08, 5.938], [7.056, 6.276, 7.827], [9.407, 9.896, 10.44], [6.666, 4.408, 9.784], [3.548, 4.322, 8.449], [0.696, 3.138, 12.052], [1.014, 5.761, 5.58], [1.703, 9.325, 10.683], [5.712, 8.063, 12.94], [2.032, 4.522, 5.878], [3.584, 7.176, 11.568], [6.539, 9.324, 9.962], [0.21, 8.219, 6.084], [8.65, 1.9, 9.418], [8.786, 9.761, 6.927], [3.67, 5.424, 9.605], [6.623, 9.384, 8.352], [3.448, 2.837, 9.097], [7.683, 5.137, 8.758], [4.527, 8.45, 11.967], [4.848, 4.446, 7.48], [6.923, 8.059, 6.002], [3.56, 4.6, 5.227], [10.301, 6.14, 9.525], [5.16, 5.098, 11.801], [0.083, 6.417, 7.991], [1.519, 10.36, 9.467], [8.781, 2.547, 7.952], [7.569, 8.144, 10.478], [1.197, 8.369, 13.094], [1.904, 9.576, 12.275], [3.486, 9.547, 12.597], [0.452, 0.403, 5.824], [2.656, 4.754, 11.959], [10.4, 6.648, 6.381], [6.131, 1.59, 6.505], [0.768, 5.021, 10.16], [9.188, 7.94, 12.506], [1.228, 3.154, 5.43], [1.073, 4.664, 11.725], [7.602, 1.926, 7.064], [0.953, 1.858, 6.39], [10.349, 7.558, 10.279], [5.069, 4.354, 5.873], [8.777, 5.73, 9.76], [5.083, 9.009, 10.523], [5.004, 1.935, 13.675], [2.431, 1.623, 7.0], [10.278, 2.245, 7.445], [0.432, 1.595, 11.694], [8.55, 0.792, 10.581], [3.51, 1.493, 8.192], [5.62, 2.829, 5.553], [5.017, 1.381, 7.658], [9.117, 8.372, 10.902], [6.61, 4.503, 11.418], [8.871, 6.285, 5.894], [3.772, 5.63, 11.207], [0.886, 1.234, 10.142], [7.275, 6.494, 6.236], [7.698, 5.274, 12.235], [0.041, 7.258, 13.267], [2.263, 4.556, 7.49], [8.531, 4.134, 7.82], [7.022, 0.252, 10.632], [10.399, 9.663, 6.757], [6.222, 5.468, 5.481], [3.064, 0.186, 9.001], [10.134, 6.996, 14.774], [7.186, 9.444, 6.817], [5.572, 9.291, 18.683], [4.011, 10.24, 23.761], [3.26, 9.067, 19.229], [9.706, 8.551, 19.438], [9.248, 2.594, 21.76], [7.508, 7.8, 23.716], [7.513, 10.243, 23.764], [5.759, 3.841, 23.344], [5.924, 2.738, 19.616], [7.51, 1.183, 22.239], [1.215, 0.518, 12.631], [7.404, 1.246, 20.11], [4.009, 2.548, 23.711], [2.094, 7.426, 19.432], [4.014, 6.428, 22.238], [9.26, 0.064, 21.95], [0.502, 7.845, 18.036], [4.008, 4.991, 23.769], [0.943, 9.264, 20.046], [2.254, 2.587, 21.758], [0.514, 4.987, 23.773], [9.256, 7.841, 21.758], [5.762, 0.065, 21.946], [7.749, 3.719, 19.512], [0.068, 3.841, 19.714], [4.451, 3.932, 16.547], [2.132, 3.447, 19.75], [7.611, 6.485, 20.191], [1.244, 4.49, 16.341], [5.763, 9.093, 23.336], [5.756, 2.591, 21.756], [2.191, 0.288, 19.344], [7.509, 4.992, 23.773], [9.325, 2.004, 19.524], [9.584, 2.311, 17.62], [0.504, 2.545, 23.714], [9.258, 3.842, 23.348], [5.946, 7.558, 19.624], [5.762, 5.312, 21.954], [1.978, 2.265, 18.205], [7.51, 6.431, 22.244], [3.151, 7.206, 17.368], [1.997, 1.442, 15.574], [2.264, 9.09, 23.336], [0.514, 6.425, 22.241], [4.06, 9.034, 17.323], [6.02, 1.803, 17.921], [2.27, 7.837, 21.752], [7.503, 2.549, 23.716], [4.018, 7.798, 23.709], [9.262, 5.315, 21.961], [4.028, 5.263, 17.848], [4.01, 1.179, 22.236], [9.122, 5.21, 19.511], [4.12, 6.705, 20.056], [5.839, 6.264, 18.029], [0.668, 1.399, 20.2], [0.519, 7.796, 23.708], [7.763, 8.345, 15.312], [2.262, 5.309, 21.951], [9.261, 9.094, 23.341], [4.067, 0.305, 16.085], [7.856, 8.287, 18.382], [0.512, 10.236, 23.767], [7.342, 6.817, 16.715], [0.719, 2.673, 16.504], [3.791, 1.323, 20.104], [2.258, 0.061, 21.947], [0.509, 1.177, 22.241], [2.26, 3.841, 23.344], [5.644, 8.335, 16.167], [5.763, 7.84, 21.752], [4.261, 3.912, 19.416], [0.194, 6.58, 20.159], [5.387, 2.128, 15.886], [9.026, 5.836, 17.596], [6.501, 2.881, 11.884], [7.265, 10.478, 18.129], [9.275, 10.45, 18.94], [2.234, 10.251, 17.297], [6.808, 10.455, 16.02], [9.837, 2.714, 14.892], [5.747, 2.398, 12.804], [2.183, 5.3, 18.864], [6.71, 9.145, 15.725], [0.35, 5.809, 12.601], [7.333, 2.701, 15.078], [7.046, 5.736, 15.211], [0.406, 6.338, 16.571], [7.328, 6.922, 13.527], [2.722, 0.565, 16.258], [8.577, 2.712, 14.992]]}, "structure_after_r2SCAN": {"cell_angstrom": [10.5, 10.5, 29.0], "elements": "O O O O O O Si O O O O Si O Si O O O O O O Si Si O O O Si O O Si Si O O Si O O O Si Si O O O Si O Si O Si O O O O O Si Si Si O O Si Si O Si O Si O Si O O O Si O O O Si O O O Hf O O O Hf Hf Hf O O O Hf Hf O O O O O O O O O O O Hf O O Hf O Hf O Hf O O Hf Hf O O Hf O O Hf Hf Hf O O O O O Hf Hf Hf O O O O O O Hf O O O Hf Hf O O Hf Hf O O O O Lu O O Lu O O O O B O B O O O Lu Lu B B", "tags": "10001101011011010100010001101011110100110100101110011000110110110010001012112222121121221212222111111221211221212112211222212111121221121112221211111111111111111111", "positions_angstrom": [[9.321, 1.438, 11.854], [0.661, 9.747, 8.202], [6.392, 0.08, 5.938], [7.056, 6.276, 7.827], [9.415, 9.923, 10.37], [6.688, 4.412, 9.82], [3.548, 4.322, 8.449], [0.687, 3.164, 12.076], [1.014, 5.761, 5.58], [1.696, 9.326, 10.696], [5.752, 8.091, 12.912], [2.032, 4.522, 5.878], [3.593, 7.202, 11.552], [6.543, 9.345, 9.961], [0.21, 8.219, 6.084], [8.651, 1.936, 9.429], [8.786, 9.761, 6.927], [3.656, 5.428, 9.604], [6.623, 9.384, 8.352], [3.448, 2.837, 9.097], [7.683, 5.137, 8.758], [4.544, 8.464, 11.962], [4.848, 4.446, 7.48], [6.923, 8.059, 6.002], [3.56, 4.6, 5.227], [10.302, 6.146, 9.526], [5.144, 5.114, 11.793], [0.083, 6.417, 7.991], [1.519, 10.362, 9.473], [8.781, 2.547, 7.952], [7.576, 8.156, 10.425], [1.182, 8.402, 13.148], [1.911, 9.586, 12.287], [3.492, 9.543, 12.608], [0.452, 0.403, 5.824], [2.646, 4.791, 11.978], [10.4, 6.648, 6.381], [6.131, 1.59, 6.505], [0.76, 5.043, 10.192], [9.185, 8.027, 12.442], [1.228, 3.154, 5.43], [1.063, 4.698, 11.76], [7.602, 1.926, 7.064], [0.953, 1.858, 6.39], [10.352, 7.577, 10.25], [5.069, 4.354, 5.873], [8.779, 5.737, 9.755], [5.084, 9.043, 10.522], [4.661, 2.071, 13.529], [2.431, 1.623, 7.0], [10.278, 2.245, 7.445], [0.452, 1.615, 11.695], [8.563, 0.81, 10.573], [3.51, 1.493, 8.192], [5.62, 2.829, 5.553], [5.017, 1.381, 7.658], [9.116, 8.406, 10.841], [6.61, 4.547, 11.456], [8.871, 6.285, 5.894], [3.761, 5.652, 11.207], [0.907, 1.249, 10.144], [7.275, 6.494, 6.236], [7.676, 5.352, 12.273], [-0.018, 7.321, 13.243], [2.263, 4.556, 7.49], [8.531, 4.134, 7.82], [7.037, 0.266, 10.638], [10.399, 9.663, 6.757], [6.222, 5.468, 5.481], [3.064, 0.186, 9.001], [9.832, 7.099, 14.685], [7.186, 9.444, 6.817], [4.759, 9.272, 18.58], [3.259, 10.306, 23.721], [2.438, 9.102, 19.061], [9.009, 8.684, 19.412], [8.495, 2.66, 21.719], [6.755, 7.866, 23.675], [6.761, 10.309, 23.723], [5.006, 3.907, 23.303], [5.215, 2.833, 19.554], [6.758, 1.249, 22.198], [1.242, 0.539, 12.628], [6.654, 1.315, 20.062], [3.256, 2.614, 23.67], [1.36, 7.488, 19.485], [3.261, 6.494, 22.197], [8.508, 0.13, 21.909], [-0.168, 8.004, 18.046], [3.256, 5.057, 23.729], [0.196, 9.385, 20.098], [1.501, 2.653, 21.718], [-0.239, 5.053, 23.733], [8.503, 7.907, 21.718], [5.01, 0.131, 21.906], [7.041, 3.772, 19.401], [-0.649, 3.927, 19.72], [3.798, 3.943, 16.46], [1.4, 3.525, 19.722], [6.815, 6.448, 20.158], [0.729, 4.585, 16.326], [5.011, 9.159, 23.295], [5.004, 2.657, 21.715], [1.446, 0.364, 19.263], [6.756, 5.058, 23.733], [8.605, 2.095, 19.446], [8.954, 2.474, 17.575], [-0.249, 2.611, 23.674], [8.505, 3.908, 23.308], [5.198, 7.576, 19.57], [5.01, 5.378, 21.913], [1.269, 2.35, 18.166], [6.758, 6.497, 22.203], [2.374, 7.202, 17.121], [1.368, 1.577, 15.492], [1.512, 9.156, 23.296], [-0.238, 6.491, 22.201], [3.296, 9.019, 17.171], [5.226, 1.823, 17.902], [1.517, 7.903, 21.711], [6.751, 2.615, 23.676], [3.265, 7.864, 23.669], [8.509, 5.381, 21.921], [3.26, 5.277, 17.707], [3.258, 1.245, 22.196], [8.413, 5.296, 19.48], [3.354, 6.79, 20.03], [5.06, 6.303, 17.944], [-0.067, 1.486, 20.146], [-0.234, 7.862, 23.668], [7.238, 8.435, 15.476], [1.51, 5.375, 21.911], [8.509, 9.16, 23.301], [3.36, 0.271, 15.898], [7.077, 8.338, 18.498], [-0.241, 10.302, 23.726], [6.69, 6.871, 16.748], [0.096, 2.798, 16.451], [3.011, 1.369, 20.066], [1.506, 0.127, 21.907], [-0.243, 1.243, 22.2], [1.507, 3.907, 23.303], [5.014, 8.37, 16.086], [5.011, 7.906, 21.711], [3.528, 3.981, 19.33], [-0.554, 6.674, 20.131], [4.718, 2.101, 15.818], [8.43, 5.996, 17.608], [6.472, 2.938, 11.996], [6.471, 10.514, 18.152], [8.536, 10.555, 18.834], [1.54, 10.356, 17.186], [6.124, 10.519, 16.006], [9.188, 2.888, 14.871], [5.551, 2.505, 12.788], [1.434, 5.399, 18.817], [6.093, 9.195, 15.733], [0.354, 5.861, 12.639], [6.703, 2.801, 15.242], [6.771, 5.797, 15.214], [-0.05, 6.471, 16.604], [7.374, 6.998, 13.621], [2.042, 0.63, 16.133], [7.941, 2.856, 15.093]]}, "run_times": ["melt and quench of 2 cells with the learned potential PET-MAD, 64 runs (164 atoms): 3,859 to 5,714 s each on 4 vCPUs (AMD EPYC, Intel Xeon).", "r²SCAN relaxation, 127 runs (164 atoms): 118 to 786 s each on 16 vCPUs (AMD EPYC, Intel Xeon).", "HSE06 single point, 4 runs (164 atoms): 453 to 815 s each on 16 vCPUs (AMD EPYC, Intel Xeon)."]}